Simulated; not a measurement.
{"formula": "Ca2ZnGa3", "space_group": "Fmmm", "property": "orbital make-up of the electronic states", "method": {"name": "r²SCAN, with Löwdin's projections of the states", "program": "our DFT code", "known_error": "In our tests on 61 crystals, our DFT code and VASP agreed within 0.05 eV on a centre and 1 point on a share nine times in ten, but another choice of orbitals often changes a share by 10 to 60% of itself, and typically moves a centre by 0.1 eV, or by 0.3 for an early metal's d and 0.7 for a metal's p."}, "notes": ["Our DFT code projects the states on free atoms' orbitals, made orthogonal by Löwdin's method, and our own script averages over energy, so counts and shares are approximate.", "A shell's centre is the mean energy of the middle 80% of its filled states, over all its element's atoms, and its marks are the means around their 10% and 90% points. Its count includes its share of the bonds, so a formally empty shell has one too.", "In our tests against measurement (in arXiv:1505.05245 and arXiv:2007.11150), r²SCAN put the d states of Zn and Cd 1.6 to 3.2 eV too high.", "Energies are from the Fermi level, and states are counted down to −17 eV. A shell may have gaps between its marks, so its centre is a mean and needn't be a level. Weight in a distant band can pull a mark far out, and the centre too.", "Densities of states are of both spins, and are converged to about 5%, except beside narrow peaks and in dips. Those at the Fermi level are averaged over about 0.1 eV, so beside a steep edge they take in its tail.", "The rest of the states lies in shells that aren't named, such as most elements' outer s, or in no orbital, as between the atoms. Most metals' empty p shells aren't projected on, so their neighbours' counts and shares take in part of that weight.", "The empty d shell of Ca is projected on for the shares, and not for the counts.", "The d shell of Ca is wide enough to take in part of the neighbours' states, so its weight at the Fermi level can be too high."], "structure": {"cell": {"a": 7.666, "b": 8.814, "c": 15.242}, "sites": [["Ca", "8f", 0.25, 0.25, 0.25], ["Ca", "8g", 0.2458, 0, 0], ["Zn", "8i", 0, 0, 0.1672], ["Ga", "8i", 0, 0, 0.3329], ["Ga", "16m", 0, 0.2489, 0.4163]], "relaxed_in": "r²SCAN", "starting_structure": "a calculated one from the Alexandria database"}, "values": {"filled_shells": {"Zn 3d": {"electrons_per_atom": 10.0, "centre_eV": -7.52, "lower_mark_eV": -7.8, "upper_mark_eV": -7.3}, "Ga 4s": {"electrons_per_atom": 1.3, "centre_eV": -6.57, "lower_mark_eV": -8.7, "upper_mark_eV": -2.7}, "Ga 4p": {"electrons_per_atom": 2.9, "centre_eV": -2.39, "lower_mark_eV": -6.4, "upper_mark_eV": -0.5}}, "states_at_the_fermi_level_per_eV_per_atom": 0.33, "mean_states_per_eV_per_atom_in_ranges_from_the_fermi_level": {"−1.5 to 0 eV": 0.45, "−0.3 to 0 eV": 0.31, "0 to 0.3 eV": 0.34, "0 to 1.5 eV": 0.4}, "shares_at_the_fermi_level_percent": {"Ga 4p": 55, "Ca 3d": 33, "Ga 4s": 2, "the rest": 10}, "states_at_the_fermi_level_per_eV_per_atom_of_its_element": {"Ca 3d": 0.33, "Zn 3d": 0.008, "Ga 4s": 0.012, "Ga 4p": 0.36}}, "ground_state": {"method": "r²SCAN", "program": "our DFT code", "energy_above_hull_meV_per_atom": 19, "magnetic_order": "none"}, "notes_on_the_results": {"notes": ["Within 1.5 eV of the Fermi level the density of states, per eV and atom and averaged over about 0.1 eV, is highest (0.66) at −1.20 eV. It stays above half of that from −2.58 to −0.38 eV, which reaches beyond those 1.5 eV. Within 1.5 eV of the Fermi level it is lowest (0.30) at −0.25 eV.", "The remaining notes are on the crystal's structure and ground state.", "Another structure of this formula, one from the Materials Project in space group Cm, lies 19 meV per atom below the crystal."]}, "run_times": {"this_property": ["Our DFT code, r²SCAN single point with density of states, 2 runs (12 atoms, 7×7×7 k-mesh, 12×12×12 k-mesh for the density of states): 73 to 78 s each on 16 vCPUs (Intel Xeon).", "Of these, the runs added for the analysis of the shells (methods run: r²SCAN) used 19 vCPU-minutes.", "Of these, the runs added for the analysis of the Fermi level (methods run: r²SCAN) used 21 vCPU-minutes.", "A calculation may also rest on runs that weren't added for it."]}}